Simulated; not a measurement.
{"material": "amorphous Nb₁₈Te₈₂ oxide", "family": "optical oxide films and glasses", "design": {"base": "Te", "second": "Nb", "second_percent": 18, "third": null, "third_percent": 0, "fourth": null, "fourth_percent": 0}, "nominal_atomic_percent": {"Nb": 5.83, "O": 67.64, "Te": 26.54}, "method": "One cell of this glass, which learned potentials quenched from the melt and DFT then relaxed. One cell's values scatter about the glass's. Springs kept the hot anions from pairing. So fast a quench leaves more disorder than a real glass has, and the composition may really crystallise or unmix. VASP then calculated the cells in r²SCAN+rVV10 at one k-point, without spin. A cell counts as relaxed if no force is over 0.15 eV/Å. A learned potential proposes how the ions follow a strain or a field, and directions in which it slides are pinned. That can leave one cell's modulus a fifth too high. The moduli are Voigt's averages, an upper bound. Neighbours are counted within 1.32 times the cation's usual distance to its three nearest anions, and their means are over the cations. The mean bond length averages each kind of bond's median. The formation energy is from the elements' crystals and molecules, whose runs had their own cutoff and k-meshes, with no correction. The electrons' responses are plain r²SCAN's. The spectrum is of independent electrons on a finer mesh, with the empty bands raised by HSE06's shift. Tauc's line is fitted where α is 30,000 to 200,000 per cm, and no gap is given where it ends well below the cells' lowest transitions. The index is at 633 nm, from ε∞ in a finite field, with that spectrum's dispersion.", "check_against_measurements": {"summary": "Against measurements on dense films and bulk glasses of oxides and oxynitrides, this method's mean error, and its root-mean-square error in a change, were: density 1% low and 5% (45 cases); Young's modulus 18% low and 21% (29 cases); index 1% high and 3% (34 cases); dielectric constant κ 3% low and 37% (76 cases); Tauc gap 13% low and 23% (31 cases, and 1 with no value). Over amorphous materials of all sorts, they were 1% high and 2% for 50 bond lengths, and 1% high and 13% for 53 coordination numbers. No formation energy or thermal conductivity was compared.", "properties": {"density": {"bar": "met", "least_change_taken_as_resolved": "12%"}, "Young's modulus": {"bar": "missed, with an error in a change of 21% (23% among films), against a bar of 11% and 64% for predicting no change", "least_change_taken_as_resolved": "26%"}, "refractive index": {"bar": "missed, with an error in a change of 4.1% among films, against a bar of 3.5% and 19% for predicting no change", "least_change_taken_as_resolved": "7%"}, "dielectric constant κ": {"bar": "missed, with an error in a change of 37% (45% among films), against a bar of 15% and 90% for predicting no change", "least_change_taken_as_resolved": "57%"}, "Tauc gap": {"bar": "missed, with an error in a change of 23%, against a bar of 9% and 39% for predicting no change", "least_change_taken_as_resolved": "26%"}, "mean bond length": {"bar": "missed, with an error in a change of 2.7% among films, against a bar of 2% and 22% for predicting no change", "least_change_taken_as_resolved": "4%"}, "mean coordination number": {"bar": "missed, with an error in a change of 13% (15% among films), against a bar of 10% and 69% for predicting no change", "least_change_taken_as_resolved": "17%"}}}, "atoms_in_the_cell": {"Nb": 6, "O": 69, "Te": 27}, "density_g_per_cm3": 5.513, "youngs_modulus_gpa": 57.351, "mean_coordination": 4.455, "mean_bond_length_angstrom": 1.981, "formation_energy_ev_per_atom": -1.46, "bulk_modulus_gpa": 40.566, "shear_modulus_gpa": 22.68, "failures": [], "structure_from_the_learned_potential": {"cubic_cell_side_angstrom": 11.388, "positions_angstrom": {"Nb": [[10.442, 10.459, 6.073], [11.246, 11.177, 0.401], [10.193, 7.467, 7.126], [5.504, 2.388, 0.402], [7.803, 6.003, 4.648], [3.277, 1.306, 5.537]], "O": [[5.827, 6.043, 4.282], [4.24, 3.965, 11.204], [8.901, 8.328, 1.464], [10.151, 5.534, 8.044], [0.53, 5.993, 3.025], [4.103, 9.638, 11.366], [5.916, 3.865, 1.531], [1.678, 9.798, 8.951], [10.088, 10.921, 1.941], [4.226, 6.941, 6.543], [9.997, 9.359, 7.838], [7.823, 1.445, 5.247], [7.963, 2.257, 8.314], [9.138, 6.569, 5.854], [10.836, 7.635, 9.101], [10.456, 1.72, 0.635], [10.853, 8.65, 5.642], [6.779, 5.927, 6.647], [3.611, 1.531, 0.631], [2.307, 2.916, 9.761], [6.972, 4.697, 9.122], [5.217, 2.283, 9.718], [10.239, 10.567, 10.376], [5.152, 1.207, 5.57], [2.205, 7.079, 9.295], [5.846, 0.316, 11.381], [11.141, 4.293, 5.591], [8.972, 6.028, 3.199], [4.257, 8.852, 8.534], [9.406, 0.545, 7.263], [3.606, 0.223, 9.423], [10.708, 2.759, 3.302], [0.579, 6.683, 6.723], [5.906, 1.436, 2.233], [2.843, 3.866, 2.058], [6.794, 8.708, 10.717], [7.586, 10.674, 1.673], [2.568, 5.867, 0.312], [9.229, 4.014, 1.328], [3.13, 0.347, 3.952], [0.315, 7.249, 0.137], [5.164, 6.56, 11.299], [3.572, 3.046, 4.521], [1.247, 0.835, 1.952], [1.324, 9.858, 3.724], [7.48, 7.973, 4.106], [7.748, 10.489, 8.77], [9.497, 3.671, 9.974], [1.255, 1.988, 5.329], [3.347, 2.357, 7.387], [8.418, 10.184, 5.809], [1.114, 0.848, 10.718], [2.386, 7.891, 2.184], [10.895, 8.215, 2.899], [10.527, 0.267, 4.618], [9.242, 6.147, 10.737], [0.464, 11.121, 6.964], [7.851, 4.132, 4.783], [10.901, 2.679, 7.887], [8.189, 7.703, 8.108], [1.067, 9.859, 0.889], [2.97, 11.198, 6.756], [2.347, 4.805, 6.044], [6.144, 10.392, 3.966], [6.222, 3.268, 6.722], [7.439, 2.472, 11.253], [6.195, 8.773, 6.345], [3.279, 5.712, 3.977], [5.756, 8.397, 2.056]], "Te": [[5.686, 10.956, 1.877], [4.399, 5.339, 5.561], [6.215, 7.46, 7.711], [7.56, 0.058, 6.891], [2.371, 10.749, 2.387], [0.725, 4.789, 7.119], [1.976, 0.267, 8.368], [8.891, 9.711, 2.768], [7.792, 4.112, 7.538], [5.71, 8.584, 4.293], [6.701, 7.439, 0.687], [3.956, 3.397, 8.883], [1.959, 2.343, 0.275], [10.917, 5.919, 9.902], [8.922, 9.171, 9.487], [10.768, 2.209, 5.236], [4.24, 5.254, 1.242], [2.106, 4.103, 3.825], [1.261, 7.829, 3.729], [5.0, 10.386, 9.956], [2.537, 8.354, 7.95], [2.175, 7.728, 0.077], [9.718, 1.846, 9.026], [10.341, 6.582, 1.952], [9.331, 2.25, 2.022], [6.384, 2.584, 4.842], [8.015, 4.34, 11.04]]}}, "structure_relaxed_by_dft": {"cubic_cell_side_angstrom": 11.543, "positions_angstrom": {"Nb": [[10.609, 10.621, 6.189], [11.49, 11.357, 0.406], [10.282, 7.582, 7.25], [5.546, 2.401, 0.332], [7.917, 6.106, 4.731], [3.336, 1.326, 5.568]], "O": [[5.907, 6.126, 4.384], [4.02, 3.909, 11.45], [9.014, 8.414, 1.507], [10.204, 5.674, 8.205], [0.472, 6.122, 3.093], [4.076, 9.826, 11.495], [5.946, 3.926, 1.357], [1.733, 9.929, 9.026], [10.219, 11.01, 1.868], [4.323, 7.078, 6.606], [10.163, 9.509, 7.973], [7.925, 1.511, 5.371], [8.147, 2.336, 8.379], [9.259, 6.674, 5.944], [10.898, 7.762, 9.258], [10.678, 1.745, 0.701], [10.954, 8.79, 5.772], [6.899, 6.042, 6.74], [3.663, 1.5, 0.604], [2.384, 2.872, 9.776], [7.115, 4.737, 9.246], [5.259, 2.389, 9.835], [10.47, 10.723, 10.494], [5.221, 1.25, 5.609], [2.154, 7.208, 9.462], [5.913, 0.29, 11.466], [11.308, 4.337, 5.711], [9.115, 6.116, 3.278], [4.27, 8.93, 8.699], [9.571, 0.584, 7.36], [3.729, 0.175, 9.427], [10.882, 2.798, 3.391], [0.513, 6.773, 6.838], [6.014, 1.444, 2.143], [2.795, 3.921, 2.193], [6.765, 8.734, 10.924], [7.696, 10.784, 1.59], [2.554, 5.944, 0.362], [9.345, 3.981, 1.354], [3.122, 0.36, 4.0], [0.306, 7.336, 0.153], [5.163, 6.551, 11.532], [3.588, 3.098, 4.628], [1.235, 0.755, 2.0], [1.339, 9.959, 3.754], [7.575, 8.048, 4.149], [7.954, 10.706, 8.898], [9.629, 3.692, 10.13], [1.286, 2.026, 5.419], [3.477, 2.338, 7.463], [8.576, 10.371, 5.92], [1.19, 0.905, 10.89], [2.332, 7.97, 2.223], [11.009, 8.339, 2.957], [10.72, 0.293, 4.735], [9.367, 6.182, 10.927], [0.485, 11.247, 7.098], [7.923, 4.233, 4.871], [11.082, 2.721, 8.048], [8.319, 7.895, 8.171], [1.101, 9.99, 0.863], [2.976, 11.39, 6.796], [2.382, 4.874, 6.247], [6.337, 10.503, 3.931], [6.334, 3.343, 6.837], [7.485, 2.5, 11.329], [6.346, 8.894, 6.383], [3.313, 5.789, 4.112], [5.803, 8.447, 2.11]], "Te": [[5.809, 11.127, 1.79], [4.499, 5.491, 5.647], [6.402, 7.615, 7.758], [7.734, 0.078, 7.015], [2.378, 10.88, 2.448], [0.736, 4.889, 7.211], [2.043, 0.222, 8.448], [8.999, 9.863, 2.719], [7.917, 4.191, 7.654], [5.834, 8.736, 4.282], [6.706, 7.475, 0.721], [4.004, 3.416, 8.9], [2.107, 2.441, 0.155], [10.993, 6.029, 10.027], [9.148, 9.409, 9.626], [10.967, 2.234, 5.323], [4.194, 5.27, 1.262], [2.15, 4.18, 3.957], [1.217, 7.926, 3.764], [5.033, 10.447, 10.076], [2.569, 8.426, 8.106], [2.147, 7.802, 0.135], [9.87, 1.898, 9.143], [10.438, 6.708, 2.019], [9.552, 2.25, 2.087], [6.49, 2.642, 4.983], [8.15, 4.324, 11.198]]}}, "run_times": ["melt and quench on the learned potential PET-MAD-S 1.6 (with VASP's single points, to correct its pressure), 6 runs (102 atoms): 7,431 to 10,357 s each on 4 vCPUs (AMD EPYC).", "r²SCAN+rVV10 relaxation in VASP, 6 runs (102 atoms): 484 to 2,838 s each on 16 vCPUs (AMD EPYC).", "r²SCAN response to a field in VASP, 4 runs (102 atoms): 1,332 to 3,341 s each on 16 vCPUs (AMD EPYC, Intel Xeon).", "r²SCAN+rVV10 force constants in VASP, 4 runs (102 atoms): 580 to 1,108 s each on 16 vCPUs (AMD EPYC, Intel Xeon).", "r²SCAN+rVV10 elastic constants in VASP, 6 runs (102 atoms): 1,044 to 1,710 s each on 16 vCPUs (AMD EPYC).", "HSE06 levels in VASP, 4 runs (102 atoms): 254 to 535 s each on 16 vCPUs (AMD EPYC, Intel Xeon).", "r²SCAN optical spectrum in VASP, 4 runs (102 atoms): 817 to 1,224 s each on 16 vCPUs (AMD EPYC)."]}